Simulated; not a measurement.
{"material": "Zr₅Si₃ on GaN(000-1)", "family": "contacts to nitride semiconductors", "design": {"semiconductor": "GaN", "face": "(000-1)", "contact": "Zr5Si3"}, "name": "Zr₅Si₃ on GaN(000-1)", "semiconductor": "GaN", "semiconductor_face": "(000-1)", "contact": "Zr5Si3", "contact_structure": "Mn₅Si₃ type", "contact_space_group": "P6_3/mcm", "spin": "none, so any magnetic order is left out", "terminating_element": null, "segregated_element": null, "method": "Periodic cells of alternating semiconductor and contact, each with two interfaces and its own orientation of the contact, which takes the strain. The learned potential PET-MAD chose each cell's endings and arrangement. Our DFT code then relaxed all but the semiconductor's middle in r²SCAN (PAW, 480 eV). A barrier joins r²SCAN's Fermi level to the bulk's HSE06 band edges through the electrostatic potential in that middle, with spin–orbit coupling in the valence edge. It is the named face's, and the interface energy is the mean of that face's and the opposite one's. The interface energy is against the bulk semiconductor and the strained contact, whose strain energy is the learned potential's, at the chemical potentials given, which are in the middle of any range that is left free, and against the pure element for any added atoms. That with no reservoir has each cell at the potentials that favour it least, of those that the two crystals allow. A relaxation has settled once its forces are under 0.12 eV/Å and the next step promises under 0.03 eV, or once they are under 0.35 eV/Å and two steps have gained under 0.03 eV.", "check_against_measurements": {"summary": "This method failed its comparison with measurements on such contacts. Against published electron barriers of 13 contacts on GaN and AlN, it was 1.16 eV off (root mean square), though studies of n-type and p-type layers differ by more than that among themselves. Within one study, the difference between two contacts was 1.00 eV off, which is worse than the 0.42 eV of predicting none. AlGaN₂, BN, most compounds and interface energies are unchecked. That comparison came before the search was made to favour stoichiometric faces, and a rerun of most of its cases was still worse than predicting none. The calculated gaps of GaN and AlN are 3.15 and 5.61 eV, against a measured 3.43 (Liu et al., MRS Proceedings) and 6.02 (Physical Review B 82, 075208, 2010). So these values are this method's, and aren't known to be a real contact's.", "properties": {}}, "notes": ["on this polar face the barrier is rough, as the potential's slope in the semiconductor's middle is followed in a straight line to the face", "every interface is clean and at 0 K; the search lets the outer 3 to 4 Å of each crystal mix, which for a reactive metal can take up most or all of the contact, as that may be only 11 Å thick", "the search is short and can miss the lowest arrangement, and the barriers have no image lowering or band bending", "the k-mesh is shifted to leave out the zone's centre, so states at a band's very edge aren't sampled; a negative barrier means that the Fermi level lies in the band, and its size is rough", "VASP supplied the band edges' small steps from the k-mesh to the true extrema, and the spin–orbit shift", "in choosing the cells, any more or less N than a stoichiometric face has was priced at whichever end of the semiconductor's range of chemical potentials favours it least", "the search could add or remove outer atoms, so the element that meets the contact needn't be the one that usually ends this face"], "caution": "Some of these results are doubtful; see the notes after them.", "electron_barrier_eV": 0.67, "hole_barrier_eV": 2.49, "hse06_band_gap_eV": 3.15, "interface_energy_J_per_m2": 0.17, "interface_energy_with_no_reservoir_J_per_m2": 1.14, "values_are": "means over the cells", "cells_without_a_result": 0, "barrier_standard_error_eV": 0.27, "barrier_standard_error_is": "from the 0.27 eV by which such a contact's cells usually scatter", "chemical_potentials_against_the_elements_eV": {"Ga": -0.65, "N": -0.65, "Zr": -0.7, "Si": -1.17}, "cells": [{"contact_face": "(0001)", "contact_strains_percent": [5.5, 5.5], "area_angstrom2": 61.6, "formula": "Ga56N65Si19Zr34", "electron_barrier_eV": 0.67, "hole_barrier_eV": 2.49, "interface_energy_J_per_m2": 0.17, "rough_electron_barrier_at_the_opposite_face_eV": 0.44, "depth_of_the_deepest_atom_whose_bonding_differs_from_the_bulks_angstrom": 5.1, "k_mesh": [4, 4, 1], "largest_force_eV_per_angstrom": 0.097, "relaxation_settled": true, "thickest_mixed_layer_angstrom": 1.8, "contact_atoms": 53, "contact_atoms_over_3.6_angstrom_from_the_semiconductors": 27, "structure_from_the_learned_potential": {"lattice_angstrom": [[6.377, 5.523, 0.0], [-7.971, 2.761, 0.0], [-1.49, 0.834, 39.831]], "species": ["Si", "Si", "Zr", "Zr", "Si", "Zr", "Zr", "Zr", "N", "N", "Zr", "N", "Si", "Zr", "Zr", "N", "N", "N", "N", "Zr", "N", "N", "Ga", "Ga", "Ga", "N", "N", "N", "Ga", "N", "N", "Ga", "Ga", "Ga", "Ga", "Ga", "Ga", "Ga", "Ga", "Ga", "Ga", "N", "N", "N", "N", "N", "N", "N", "Ga", "Ga", "Ga", "Ga", "Ga", "Ga", "Ga", "N", "N", "N", "N", "N", "N", "N", "Ga", "Ga", "Ga", "Ga", "Ga", "Ga", "Ga", "N", "N", "N", "N", "N", "N", "N", "Ga", "Ga", "Ga", "Ga", "Ga", "Ga", "Ga", "N", "N", "N", "N", "N", "N", "N", "Ga", "Ga", "Ga", "Ga", "Ga", "Ga", "Ga", "N", "N", "N", "N", "N", "N", "N", "Ga", "Ga", "Ga", "Ga", "Ga", "Ga", "Ga", "N", "N", "N", "N", "N", "N", "N", "Ga", "Ga", "Ga", "Ga", "Ga", "Ga", "Ga", "N", "N", "N", "N", "N", "N", "N", "Si", "Si", "Si", "Zr", "Zr", "Zr", "N", "N", "Zr", "Zr", "Zr", "Zr", "Zr", "Si", "Si", "Si", "Zr", "Zr", "Si", "Zr", "Si", "Zr", "Si", "Zr", "Zr", "Zr", "Si", "Si", "Si", "Zr", "Zr", "Zr", "Zr", "Zr", "Si", "Zr", "Si", "Zr", "Si", "Zr", "Zr", "Zr"], "cartesian_positions_angstrom": [[-2.87, 4.086, -13.856], [-7.174, 3.779, -13.789], [-1.303, 6.518, -13.672], [-2.037, 1.325, -13.629], [1.53, 5.803, -13.532], [3.333, 3.479, -13.622], [0.811, 3.038, -11.909], [-5.074, 3.047, -11.876], [-1.552, 6.185, -11.515], [2.882, 3.72, -11.506], [-2.104, 3.873, -11.323], [-1.542, 1.654, -11.435], [0.049, 5.741, -11.123], [-1.683, 8.39, -11.07], [3.001, 5.823, -11.1], [-6.471, 4.239, -10.628], [-0.108, 4.211, -10.278], [1.039, 6.922, -10.418], [-3.693, 3.927, -10.085], [-5.062, 5.413, -9.756], [2.966, 5.536, -8.98], [-1.844, 8.227, -8.958], [-0.104, 3.796, -8.323], [1.332, 6.623, -8.5], [-1.794, 0.865, -8.198], [1.522, 2.852, -7.673], [-3.362, 5.617, -7.551], [-1.688, 2.745, -7.667], [-1.751, 6.628, -7.885], [-0.11, 5.616, -7.589], [-4.944, 2.787, -7.542], [-6.81, 3.554, -7.724], [-3.336, 3.691, -8.137], [3.1, 4.269, -7.461], [-4.8, 2.737, -5.535], [-3.206, 5.504, -5.474], [-1.596, 2.745, -5.57], [0.007, 5.544, -5.564], [0.012, 0.022, -5.565], [1.569, 2.766, -5.488], [3.229, 5.534, -5.468], [-6.349, 3.701, -4.866], [3.176, 3.637, -4.839], [-3.188, 3.654, -4.942], [-1.602, 6.432, -4.905], [-1.572, 0.945, -4.857], [-0.02, 3.696, -4.951], [1.594, 6.436, -4.894], [-6.377, 3.682, -2.917], [3.188, 3.682, -2.917], [-3.188, 3.682, -2.917], [-1.594, 6.443, -2.917], [-1.594, 0.92, -2.917], [0.0, 3.682, -2.917], [1.594, 6.443, -2.917], [-4.783, 2.761, -2.277], [-3.188, 5.522, -2.277], [-1.594, 2.761, -2.277], [0.0, 5.522, -2.277], [0.0, 0.0, -2.277], [1.594, 2.761, -2.277], [3.188, 5.522, -2.277], [-4.783, 2.761, -0.32], [-3.188, 5.522, -0.32], [-1.594, 2.761, -0.32], [0.0, 5.522, -0.32], [0.0, 0.0, -0.32], [1.594, 2.761, -0.32], [3.188, 5.522, -0.32], [-6.377, 3.682, 0.32], [3.188, 3.682, 0.32], [-3.188, 3.682, 0.32], [-1.594, 6.443, 0.32], [-1.594, 0.92, 0.32], [0.0, 3.682, 0.32], [1.594, 6.443, 0.32], [-6.377, 3.682, 2.277], [3.188, 3.682, 2.277], [-3.188, 3.682, 2.277], [-1.594, 6.443, 2.277], [-1.594, 0.92, 2.277], [0.0, 3.682, 2.277], [1.594, 6.443, 2.277], [-4.783, 2.761, 2.917], [-3.188, 5.522, 2.917], [-1.594, 2.761, 2.917], [0.0, 5.522, 2.917], [0.0, 0.0, 2.917], [1.594, 2.761, 2.917], [3.188, 5.522, 2.917], [-4.784, 2.761, 4.862], [-3.186, 5.526, 4.862], [-1.593, 2.763, 4.863], [0.0, 5.526, 4.861], [0.0, 0.007, 4.858], [1.598, 2.764, 4.861], [3.189, 5.526, 4.865], [-6.378, 3.684, 5.512], [3.191, 3.684, 5.513], [-3.191, 3.682, 5.51], [-1.593, 6.452, 5.511], [-1.592, 0.922, 5.518], [0.002, 3.684, 5.51], [1.592, 6.443, 5.517], [-1.591, 6.47, 7.446], [-3.198, 3.677, 7.445], [0.008, 3.681, 7.446], [-6.38, 3.685, 7.451], [3.19, 3.686, 7.452], [-1.587, 0.919, 7.459], [1.59, 6.444, 7.458], [-1.593, 2.77, 8.09], [-3.169, 5.523, 8.088], [1.602, 2.761, 8.107], [-4.794, 2.759, 8.11], [3.188, 5.528, 8.103], [-0.022, 5.52, 8.104], [0.005, 0.016, 8.148], [-1.598, 2.764, 10.004], [-3.152, 5.537, 10.0], [-0.047, 5.523, 10.026], [3.184, 5.525, 10.032], [1.667, 2.727, 10.047], [-4.855, 2.72, 10.053], [0.025, 0.087, 10.115], [-3.223, 3.656, 10.646], [0.039, 3.655, 10.682], [3.249, 3.683, 10.662], [1.548, 6.384, 10.682], [-1.626, 0.961, 10.723], [-1.617, 6.517, 10.783], [-6.337, 3.711, 10.84], [-3.435, 3.708, 12.429], [0.042, 3.314, 12.471], [-1.351, 6.906, 12.629], [3.709, 3.584, 12.752], [1.294, 5.922, 12.783], [-1.85, 1.319, 12.83], [-4.062, 2.212, 13.142], [1.67, 3.423, 13.151], [-6.226, 3.787, 13.24], [-1.596, 4.628, 14.094], [-3.657, 2.06, 15.368], [1.563, 3.985, 15.361], [5.276, 4.747, 15.354], [-0.754, 2.074, 15.347], [-4.127, 4.982, 15.393], [0.092, 6.462, 15.411], [-1.599, 4.501, 16.772], [-6.382, 3.604, 16.551], [-3.844, 3.102, 18.073], [-1.548, 1.338, 18.046], [-1.714, 7.157, 18.052], [3.597, 3.299, 18.057], [0.74, 3.283, 18.07], [1.104, 6.149, 18.076], [-1.604, 4.511, 19.422], [-6.395, 3.592, 19.402], [-0.752, 2.034, 20.774], [0.109, 6.497, 20.787], [-4.186, 4.998, 20.759], [1.531, 4.016, 20.784], [5.23, 4.718, 20.767], [-3.622, 2.041, 20.78], [-1.607, 4.506, 22.162], [-6.4, 3.598, 22.128], [-3.819, 3.125, 23.49], [-1.573, 1.315, 23.463], [-1.714, 7.093, 23.466], [3.58, 3.285, 23.435], [0.715, 3.331, 23.522], [1.084, 6.185, 23.505], [-1.567, 4.47, 25.004], [-6.441, 3.56, 24.84]]}, "structure_relaxed_in_r2scan": {"lattice_angstrom": [[6.377, 5.523, 0.0], [-7.971, 2.761, 0.0], [-1.565, 0.678, 39.791]], "species": ["Si", "Si", "Zr", "Zr", "Si", "Zr", "Zr", "Zr", "N", "N", "Zr", "N", "Si", "Zr", "Zr", "N", "N", "N", "N", "Zr", "N", "N", "Ga", "Ga", "Ga", "N", "N", "N", "Ga", "N", "N", "Ga", "Ga", "Ga", "Ga", "Ga", "Ga", "Ga", "Ga", "Ga", "Ga", "N", "N", "N", "N", "N", "N", "N", "Ga", "Ga", "Ga", "Ga", "Ga", "Ga", "Ga", "N", "N", "N", "N", "N", "N", "N", "Ga", "Ga", "Ga", "Ga", "Ga", "Ga", "Ga", "N", "N", "N", "N", "N", "N", "N", "Ga", "Ga", "Ga", "Ga", "Ga", "Ga", "Ga", "N", "N", "N", "N", "N", "N", "N", "Ga", "Ga", "Ga", "Ga", "Ga", "Ga", "Ga", "N", "N", "N", "N", "N", "N", "N", "Ga", "Ga", "Ga", "Ga", "Ga", "Ga", "Ga", "N", "N", "N", "N", "N", "N", "N", "Ga", "Ga", "Ga", "Ga", "Ga", "Ga", "Ga", "N", "N", "N", "N", "N", "N", "N", "Si", "Si", "Si", "Zr", "Zr", "Zr", "N", "N", "Zr", "Zr", "Zr", "Zr", "Zr", "Si", "Si", "Si", "Zr", "Zr", "Si", "Zr", "Si", "Zr", "Si", "Zr", "Zr", "Zr", "Si", "Si", "Si", "Zr", "Zr", "Zr", "Zr", "Zr", "Si", "Zr", "Si", "Zr", "Si", "Zr", "Zr", "Zr"], "cartesian_positions_angstrom": [[-2.73, 4.254, -13.821], [-7.084, 4.003, -13.605], [-1.186, 6.663, -13.62], [-1.93, 1.496, -13.538], [1.67, 5.939, -13.472], [3.527, 3.736, -13.639], [1.124, 3.29, -11.792], [-4.835, 3.227, -11.842], [-1.362, 6.383, -11.453], [3.165, 3.913, -11.505], [-1.879, 4.047, -11.318], [-1.488, 1.687, -10.97], [0.238, 5.901, -11.083], [-1.414, 8.542, -11.05], [3.099, 6.014, -11.083], [-6.193, 4.449, -10.39], [0.041, 4.369, -10.241], [1.22, 7.078, -10.351], [-3.449, 4.092, -10.075], [-4.64, 5.704, -9.75], [3.186, 5.654, -8.926], [-1.583, 8.479, -8.882], [0.018, 3.992, -8.295], [1.482, 6.725, -8.449], [-1.568, 1.294, -8.838], [1.649, 3.032, -7.644], [-3.254, 5.793, -7.564], [-1.558, 2.895, -7.692], [-1.625, 6.991, -7.63], [0.002, 5.778, -7.54], [-4.815, 2.941, -7.566], [-6.369, 3.922, -8.379], [-3.181, 3.865, -8.127], [3.198, 4.438, -7.418], [-4.815, 2.796, -5.572], [-3.19, 5.539, -5.486], [-1.571, 2.757, -5.606], [0.026, 5.57, -5.546], [-0.015, -0.043, -5.562], [1.587, 2.777, -5.557], [3.19, 5.552, -5.413], [-6.394, 3.704, -4.903], [3.177, 3.626, -4.806], [-3.178, 3.671, -4.956], [-1.589, 6.379, -4.812], [-1.575, 0.957, -4.864], [0.002, 3.705, -4.948], [1.586, 6.496, -4.863], [-6.377, 3.682, -2.917], [3.188, 3.682, -2.917], [-3.188, 3.682, -2.917], [-1.594, 6.443, -2.917], [-1.594, 0.92, -2.917], [0.0, 3.682, -2.917], [1.594, 6.443, -2.917], [-4.783, 2.761, -2.277], [-3.188, 5.522, -2.277], [-1.594, 2.761, -2.277], [0.0, 5.522, -2.277], [0.0, 0.0, -2.277], [1.594, 2.761, -2.277], [3.188, 5.522, -2.277], [-4.783, 2.761, -0.32], [-3.188, 5.522, -0.32], [-1.594, 2.761, -0.32], [0.0, 5.522, -0.32], [0.0, 0.0, -0.32], [1.594, 2.761, -0.32], [3.188, 5.522, -0.32], [-6.377, 3.682, 0.32], [3.188, 3.682, 0.32], [-3.188, 3.682, 0.32], [-1.594, 6.443, 0.32], [-1.594, 0.92, 0.32], [0.0, 3.682, 0.32], [1.594, 6.443, 0.32], [-6.377, 3.682, 2.277], [3.188, 3.682, 2.277], [-3.188, 3.682, 2.277], [-1.594, 6.443, 2.277], [-1.594, 0.92, 2.277], [0.0, 3.682, 2.277], [1.594, 6.443, 2.277], [-4.783, 2.761, 2.917], [-3.188, 5.522, 2.917], [-1.594, 2.761, 2.917], [0.0, 5.522, 2.917], [0.0, 0.0, 2.917], [1.594, 2.761, 2.917], [3.188, 5.522, 2.917], [-4.785, 2.756, 4.871], [-3.188, 5.523, 4.872], [-1.594, 2.759, 4.871], [0.001, 5.523, 4.87], [-0.001, 0.003, 4.867], [1.598, 2.761, 4.87], [3.188, 5.522, 4.875], [-6.377, 3.681, 5.501], [3.191, 3.681, 5.51], [-3.191, 3.68, 5.503], [-1.593, 6.448, 5.503], [-1.594, 0.92, 5.51], [0.002, 3.681, 5.503], [1.592, 6.439, 5.514], [-1.589, 6.463, 7.453], [-3.199, 3.674, 7.453], [0.007, 3.676, 7.454], [-6.379, 3.681, 7.453], [3.192, 3.686, 7.469], [-1.593, 0.912, 7.468], [1.591, 6.434, 7.476], [-1.595, 2.765, 8.078], [-3.168, 5.518, 8.076], [1.6, 2.756, 8.092], [-4.794, 2.755, 8.095], [3.19, 5.523, 8.103], [-0.022, 5.512, 8.099], [0.006, 0.013, 8.12], [-1.594, 2.761, 10.008], [-3.148, 5.528, 10.008], [-0.054, 5.512, 10.047], [3.179, 5.521, 10.084], [1.661, 2.718, 10.053], [-4.854, 2.716, 10.059], [0.026, 0.085, 10.107], [-3.221, 3.651, 10.636], [0.035, 3.64, 10.681], [3.25, 3.658, 10.628], [1.533, 6.385, 10.652], [-1.61, 0.962, 10.699], [-1.614, 6.52, 10.75], [-6.34, 3.701, 10.81], [-3.436, 3.768, 12.432], [0.011, 3.305, 12.479], [-1.335, 6.887, 12.622], [3.652, 3.682, 12.739], [1.347, 5.951, 12.798], [-1.943, 1.321, 12.813], [-4.087, 2.27, 13.1], [1.631, 3.514, 13.137], [-6.211, 3.77, 13.225], [-1.597, 4.661, 14.103], [-3.658, 2.129, 15.387], [1.552, 4.003, 15.387], [5.304, 4.78, 15.331], [-0.77, 2.096, 15.313], [-4.127, 5.035, 15.368], [0.104, 6.488, 15.392], [-1.579, 4.529, 16.781], [-6.39, 3.647, 16.549], [-3.836, 3.148, 18.092], [-1.539, 1.394, 18.06], [-1.717, 7.209, 18.049], [3.609, 3.339, 18.071], [0.764, 3.327, 18.089], [1.121, 6.192, 18.087], [-1.586, 4.564, 19.444], [-6.392, 3.634, 19.415], [-0.734, 2.087, 20.807], [0.124, 6.543, 20.809], [-4.165, 5.039, 20.778], [1.543, 4.052, 20.797], [5.266, 4.768, 20.774], [-3.599, 2.088, 20.811], [-1.589, 4.546, 22.194], [-6.395, 3.651, 22.16], [-3.816, 3.199, 23.567], [-1.579, 1.358, 23.549], [-1.709, 7.148, 23.466], [3.616, 3.346, 23.442], [0.736, 3.389, 23.542], [1.105, 6.254, 23.515], [-1.555, 4.504, 25.094], [-6.447, 3.63, 24.881]]}}], "notes_on_the_results": {"notes": ["in cell 1 the two interfaces together hold much more N than the semiconductor's formula gives, as the search could add and remove atoms; a real contact with less N to draw on could have another barrier", "in its cell the two crystals have mixed, so the interface isn't abrupt: the barrier there is that of the mixed layer found, and not of the contact's own crystal and face, and the interface energy includes the heat of that reaction, as far as this thin cell and short search let it go", "the search could add or remove atoms at the chemical potentials given, as if from a reservoir, and the interface energy includes what that gained; had the two crystals been their only source, with pure elements left over, the same cells would give 1.14 J/m², or less if those elements reacted in turn"]}, "run_times": ["structure search with the learned potential PET-MAD (174 atoms): 747 s on 16 vCPUs (AMD EPYC).", "r²SCAN relaxation in our DFT code (174 atoms): 423 s on 16 vCPUs (AMD EPYC).", "r²SCAN single point in our DFT code (174 atoms): 1,006 s on 16 vCPUs (AMD EPYC)."]}